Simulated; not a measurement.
{"formula": "BaRh6Bi4", "space_group": "P-6m2", "property": "orbital make-up of the electronic states", "method": {"name": "r²SCAN, with Löwdin's projections of the states", "program": "our DFT code", "known_error": "In our tests on 61 crystals, our DFT code and VASP agreed within 0.05 eV on a centre and 1 point on a share nine times in ten, but another choice of orbitals often changes a share by 10 to 60% of itself, and typically moves a centre by 0.1 eV, or by 0.3 for an early metal's d and 0.7 for a metal's p."}, "notes": ["Our DFT code projects the states on free atoms' orbitals, made orthogonal by Löwdin's method, and our own script averages over energy, so counts and shares are approximate.", "A shell's centre is the mean energy of the middle 80% of its filled states, over all its element's atoms, and its marks are the means around their 10% and 90% points. Its count includes its share of the bonds, so a formally empty shell has one too.", "Energies are from the Fermi level, and states are counted down to −12 eV, or −17 for Ba 5p, Bi 6s and Bi 6p. A shell may have gaps between its marks, so its centre is a mean and needn't be a level. Weight in a distant band can pull a mark far out, and the centre too.", "Densities of states are of both spins, and are converged to about 5%, except beside narrow peaks and in dips. Those at the Fermi level are averaged over about 0.1 eV, so beside a steep edge they take in its tail.", "The rest of the states lies in shells that aren't named, such as most elements' outer s, or in no orbital, as between the atoms. Most metals' empty p shells aren't projected on, so their neighbours' counts and shares take in part of that weight.", "The empty d shell of Ba is projected on for the shares, and not for the counts.", "The d shell of Ba is wide enough to take in part of the neighbours' states, so its weight at the Fermi level can be too high.", "These states are calculated without spin–orbit coupling, which would split Ba 5p and Bi 6p."], "structure": {"cell": {"a": 7.808, "c": 4.247}, "sites": [["Ba", "1a", 0, 0, 0], ["Rh", "3j", 0.5378, 0.4622, 0], ["Rh", "3k", 0.2064, 0.7936, 0.5], ["Bi", "1c", "1/3", "2/3", 0], ["Bi", "3k", 0.8079, 0.1921, 0.5]], "relaxed_in": "r²SCAN", "starting_structure": "a calculated one from the Alexandria database"}, "values": {"filled_shells": {"Ba 5p": {"electrons_per_atom": 5.9, "centre_eV": -13.63, "lower_mark_eV": -14.1, "upper_mark_eV": -11.6}, "Rh 4d": {"electrons_per_atom": 8.5, "centre_eV": -2.24, "lower_mark_eV": -4.2, "upper_mark_eV": -0.9}, "Bi 6s": {"electrons_per_atom": 1.7, "centre_eV": -11.74, "lower_mark_eV": -13.1, "upper_mark_eV": -7.7}, "Bi 6p": {"electrons_per_atom": 3.2, "centre_eV": -3.99, "lower_mark_eV": -5.9, "upper_mark_eV": -1.4}}, "states_at_the_fermi_level_per_eV_per_atom": 0.51, "mean_states_per_eV_per_atom_in_ranges_from_the_fermi_level": {"−1.5 to 0 eV": 0.99, "−0.3 to 0 eV": 0.47, "0 to 0.3 eV": 0.52, "0 to 1.5 eV": 0.53}, "shares_at_the_fermi_level_percent": {"Rh 4d": 69, "Bi 6p": 20, "Ba 5d": 5, "Bi 6s": 1, "the rest": 5}, "states_at_the_fermi_level_per_eV_per_atom_of_its_element": {"Ba 5d": 0.26, "Rh 4d": 0.64, "Bi 6s": 0.021, "Bi 6p": 0.28}}, "ground_state": {"method": "r²SCAN", "program": "our DFT code", "energy_above_hull_meV_per_atom": 100, "magnetic_order": "none"}, "notes_on_the_results": {"notes": ["Within 1.5 eV of the Fermi level the density of states, per eV and atom and averaged over about 0.1 eV, is highest (2.52) at −1.45 eV. It stays above half of that from −1.98 to −1.18 eV, which reaches beyond those 1.5 eV. Within 1.5 eV of the Fermi level it is lowest (0.40) at +1.40 eV."]}, "run_times": {"this_property": ["Our DFT code, r²SCAN single point with density of states, 2 runs (11 atoms, 324 k-points, 1,600-point k-mesh for the density of states): 49 to 50 s each on 16 vCPUs (Intel Xeon).", "Of these, the runs added for the analysis of the shells (methods run: r²SCAN) used 13 vCPU-minutes.", "Of these, the runs added for the analysis of the Fermi level (methods run: r²SCAN) used 13 vCPU-minutes.", "A calculation may also rest on runs that weren't added for it."]}}